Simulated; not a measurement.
{"title": "Hydrogen abstraction by a radical, on β-Si₃N₄(0001) with 6.0 NH₂ and 6.0 NH per nm²: first SiH₂Cl₂ binds at N–H and loses Cl as HCl; and in this step the radical N takes a hydrogen from the grafted group's central atom", "sort": "hydrogen abstraction by a radical", "process": "Steps of this sort occur in a plasma's half-cycle of atomic layer deposition. These molecules and this surface are one of many combinations that were calculated for comparison, and need not be a working process.", "equation": "N–SiH₂Cl* + N → N–SiHCl* + NH", "notation": "A star marks what is bound to the surface. The atoms before a grafted atom count the surface's hydrogens that its ligands have taken, and it may be bonded to more.", "surface": "β-Si₃N₄(0001) with 6.0 NH₂ and 6.0 NH per nm², carrying the product of N–H* + SiH₂Cl₂ → N–SiH₂Cl* + HCl. Its Si atom is bonded to one NH of the face's own", "molecules": ["SiH₂Cl₂, dichlorosilane (DCS)", "N, nitrogen atom"], "series": [{"series": "on β-Si₃N₄(0001) with 6.0 NH₂ and 6.0 NH per nm²: first a precursor of Si binds at N–H and loses Cl as HCl; and in this step the radical N takes a hydrogen from the grafted group's central atom", "what_changes": "the rest of the precursor", "here": "SiH₂Cl₂"}, {"series": "on β-Si₃N₄(0001) with 6.0 NH₂ and 6.0 NH per nm²: first SiH₂Cl₂ binds at N–H and loses Cl as HCl; and in this step the radical R takes a hydrogen from the grafted group's central atom", "what_changes": "the radical R", "here": "N"}], "method": {"slab": "The slab was cut from the bulk crystal, with five atomic planes. Its lowest layers are held at the bulk's places, and their cut bonds are capped with H. Its top was annealed with the learned potential PET-MAD-S 1.6, and r²SCAN+rVV10 then chose among several forms. The cell has r²SCAN+rVV10's own lattice constants. The crystal's own narrow channels run straight through the slab, to its held back. For this record DFT relaxed all but the 60 held atoms of the slab's 162 (Si₄₆N₆₉H₄₆Cl), in a periodic cell of 13.16 by 13.16 Å at 120° (1.50 nm²) that is 25 Å high. Any DFT that went into making the slab beforehand, as for its lattice constants, was done in our DFT code, another plane-wave PAW code.", "dft": "Plane-wave PAW DFT in VASP 6.6.1, with a cutoff of 500 eV, the Γ point alone, Gaussian smearing of 0.01 eV and a dipole correction. Each gas is one molecule in a box, at the same cutoff. The PAW datasets are VASP's Cl_h, H_GW, N_GW_new and Si, whose projectors are applied in real space on slabs. Structures were converged on r²SCAN+rVV10's own forces, to 0.03 eV/Å unless a doubt says otherwise, by our optimiser, in which a learned potential only chooses the next point. Each energy is then a single point from a fresh start, with its total moment held at a whole number. Where a closed shell on a slab had orbitals that polarise easily, or a narrow gap, a start with opposed moments was tried too, and a triplet if that won, if the gap was narrow or, in r²SCAN+rVV10, if one atom had filled and empty levels close together. A molecule with a small gap was tried at other total moments. Other methods began from r²SCAN+rVV10's moments, and on a slab kept an open shell's total. The lowest state is given, and that search can miss a lower one. The values in HSE06-D3(BJ), rev-vdW-DF2 and RPBE are such single points on r²SCAN+rVV10's structures, and not those methods' own minima or saddles. RPBE has no dispersion term, so can put a state that dispersion binds, as it does a large adsorbed molecule, far too high. Short launches in RPBE start each run, seed its spins, and print the charges of r²SCAN+rVV10's orbitals, which they then hold still. Their energies and forces, of which VASP can warn, aren't used.", "search": "The radical was set down by rule at the 2 most open sites, and the path was sought in DFT from there, with no wider search. Each saddle has a negative curvature in DFT, and was followed down on both sides. Another path, or another reaction altogether, may exist.", "clusters": "A value “on a cluster” is the slab's in HSE06-D3(BJ), plus the named method's less HSE06-D3(BJ)'s on H4ClN2Si, which is cut from each structure around the reacting atoms, with H on its 1 cut bonds. A gas is its own cluster. Those runs are PySCF's, all-electron and scalar-relativistic (X2C), with density fitting and no counterpoise correction. The functionals are in x2c-TZVPPall with added diffuse functions, and the VV10 and rVV10 terms are evaluated on densities that were converged without them. CCSD(T) is on restricted Hartree–Fock orbitals in x2c-TZVPPall, with a frozen core, and without the empty natural orbitals that MP2 and HSE06 hardly fill. MP2 adds those orbitals and the step to x2c-QZVPPall with diffuse functions, without extrapolating. Whatever the cluster leaves out, such as most of a molecule's binding by dispersion, stays the hybrid's. In six other cases, ωB97M-V's values on a cluster lay a mean 0.07 eV (6%) from its values on the whole slab in our DFT code, mostly binding more, and 0.19 eV (25%) for one adsorption.", "zero_point_terms": "They are harmonic, from the vibrations of 7 atoms at and around the reacting bonds, with all the others held. Each is for r²SCAN+rVV10's own states, and needn't suit a method whose value is between others. DFT's are from central differences of 0.03 Å, which soften the turning of an X–H, so that a free H₂'s or HF's reads up to about 200i cm⁻¹. "}, "known_errors": ["This sort of step hasn't been checked against measurements. Where 17 of our saddles' energies from the gas were set against experiments, mostly for small molecules on silicon and metals, r²SCAN+rVV10 was off by 0.38 eV on average (70% of their mean size), and too low in 16. On the same structures the error was 0.30 eV (55%) in rev-vdW-DF2, 0.28 eV (51%) in RPBE. These checks, and any counts of repeated searches, are from calculations in our DFT code, another code. On our DFT code's structures for 81 cases, VASP's barriers and energies differed from that code's by a mean 0.016 eV in r²SCAN+rVV10 (1.4% of their mean size), by 0.009 eV or less in HSE06-D3(BJ) and RPBE (under 1%), and by 0.031 eV in rev-vdW-DF2 (3%). In the 38 quickest of 64 cases that were repeated whole, r²SCAN+rVV10's values differed by a median 0.013 eV (1%). But three of those searches ended with another path or site, and had values up to fourfold, or 1.5 eV, apart.", "In our DFT code, a finer k-mesh moved barriers and reaction energies by under 0.01 eV on average (under 1%), and by 0.17 eV at most.", "Energies are electronic ones, extrapolated to no smearing, with no zero-point, thermal or entropy terms and no spin–orbit coupling. They hold for this slab and coverage, and the slab's size wasn't varied for this case."], "reacting_bonds": {"site_and_mechanism": "from a SiH₂ bonded to one Cl and one N", "bonds_to_form": ["N163–H161"], "bonds_to_break": ["Si159–H161"]}, "outcome": "One saddle was found on the path.", "values": [{"quantity": "barrier", "definition": "The energy of the saddle less that of the path's start.", "eV": {"r²SCAN+rVV10": 0.42, "CCSD(T) on a cluster": null, "HSE06-D3(BJ)": 0.49, "rev-vdW-DF2": 0.28, "RPBE": 0.31, "ωB97M-V on a cluster": null}, "agreement": "The slab's 3 methods with dispersion span 0.21 eV, or 50% of r²SCAN+rVV10's value.", "zero_point_term_to_add_eV": {"r²SCAN+rVV10": -0.12}}, {"quantity": "saddle's energy from the gas", "definition": "The energy of the saddle less that of the reactants apart. It's negative where the saddle lies below the gas's level.", "eV": {"r²SCAN+rVV10": 0.31, "CCSD(T) on a cluster": null, "HSE06-D3(BJ)": 0.41, "rev-vdW-DF2": 0.15, "RPBE": 0.34, "ωB97M-V on a cluster": null}, "agreement": "The slab's 3 methods with dispersion agree on the sign, and span 0.26 eV, or 84% of r²SCAN+rVV10's value. RPBE, without dispersion, has the same sign as r²SCAN+rVV10.", "zero_point_term_to_add_eV": {"r²SCAN+rVV10": -0.11}}, {"quantity": "reverse barrier", "definition": "The energy of the saddle less that of the path's end.", "eV": {"r²SCAN+rVV10": 0.22, "CCSD(T) on a cluster": null, "HSE06-D3(BJ)": 0.34, "rev-vdW-DF2": 0.18, "RPBE": 0.28, "ωB97M-V on a cluster": null}, "agreement": "The slab's 3 methods with dispersion span 0.16 eV, or 73% of r²SCAN+rVV10's value.", "zero_point_term_to_add_eV": {"r²SCAN+rVV10": -0.09}}, {"quantity": "largest rise", "definition": "Each method's own largest rise from one state to a later one, between the reactants and the products, among the states that it calculated. In r²SCAN+rVV10 it's from the path's start to the products apart.", "eV": {"r²SCAN+rVV10": 0.44, "CCSD(T) on a cluster": null, "HSE06-D3(BJ)": 0.49, "rev-vdW-DF2": 0.34, "RPBE": 0.34, "ωB97M-V on a cluster": null}, "agreement": "The slab's 3 methods with dispersion span 0.15 eV, or 34% of r²SCAN+rVV10's value.", "zero_point_term_to_add_eV": {"r²SCAN+rVV10": -0.07}}, {"quantity": "adsorption energy", "definition": "The energy of the path's start less that of the reactants apart. It's negative where the gas binds, before it reacts. That state is only where the aimed path led, and no other place was searched.", "eV": {"r²SCAN+rVV10": -0.11, "CCSD(T) on a cluster": null, "HSE06-D3(BJ)": -0.09, "rev-vdW-DF2": -0.13, "RPBE": 0.03, "ωB97M-V on a cluster": null}, "agreement": "The slab's 3 methods with dispersion agree on the sign, and span 0.04 eV, or 36% of r²SCAN+rVV10's value.", "zero_point_term_to_add_eV": {"r²SCAN+rVV10": 0.01}}, {"quantity": "reaction energy", "definition": "The energy of the products apart less that of the reactants apart. It's negative where the step releases energy. The surface after was relaxed from this path's end, and may not be in its lowest form.", "eV": {"r²SCAN+rVV10": 0.33, "CCSD(T) on a cluster": null, "HSE06-D3(BJ)": 0.26, "rev-vdW-DF2": 0.21, "RPBE": 0.04, "ωB97M-V on a cluster": null}, "agreement": "The slab's 3 methods with dispersion agree on the sign, and span 0.12 eV, or 36% of r²SCAN+rVV10's value. RPBE, without dispersion, has the same sign as r²SCAN+rVV10.", "zero_point_term_to_add_eV": {"r²SCAN+rVV10": -0.06}}, {"quantity": "reaction energy before anything leaves", "definition": "The energy of the path's end less that of the reactants apart.", "eV": {"r²SCAN+rVV10": 0.09, "CCSD(T) on a cluster": null, "HSE06-D3(BJ)": 0.07, "rev-vdW-DF2": -0.03, "RPBE": 0.06, "ωB97M-V on a cluster": null}, "agreement": "The slab's 3 methods with dispersion lie on both sides of zero, and span 0.12 eV. RPBE, without dispersion, has the same sign as r²SCAN+rVV10.", "zero_point_term_to_add_eV": {"r²SCAN+rVV10": -0.02}}, {"quantity": "desorption energy of what leaves", "definition": "The energy of the products apart less that of the path's end. It includes the surface's relaxation afterwards, and no barrier to it was searched for.", "eV": {"r²SCAN+rVV10": 0.24, "CCSD(T) on a cluster": null, "HSE06-D3(BJ)": 0.19, "rev-vdW-DF2": 0.23, "RPBE": -0.02, "ωB97M-V on a cluster": null}, "agreement": "The slab's 3 methods with dispersion agree on the sign, and span 0.05 eV, or 21% of r²SCAN+rVV10's value.", "zero_point_term_to_add_eV": {"r²SCAN+rVV10": -0.04}}], "rate_constants": {"about": "log₁₀ of rates in s⁻¹ over one saddle at one site, by harmonic transition-state theory. Each takes its method's energies, and r²SCAN+rVV10's quantum vibrations of the atoms that the zero-point terms cover, with those under 50 cm⁻¹ raised to that. The spread is that of the methods with dispersion. It isn't the whole error, since tunnelling, other paths, anharmonic motion and the other atoms' entropy are left out. None is given where a barrier is too low for the theory, or from a molecule that the method binds by under 3kT. They haven't been checked against measurements, and aren't rates of growth or etching.", "tables": [{"of": "From the gas over the saddle. It's for a free site and an ideal gas at 1 Torr, and holds while adsorbed molecules mostly desorb again. None is given where they would mostly fill the site.", "rates": [{"celsius": 100, "log10_per_second": {"r²SCAN+rVV10": 1.7, "HSE06-D3(BJ)": 0.4, "rev-vdW-DF2": 3.9, "RPBE": 1.4}, "spread_in_decades": 3.5}, {"celsius": 200, "log10_per_second": {"r²SCAN+rVV10": 2.4, "HSE06-D3(BJ)": 1.3, "rev-vdW-DF2": 4.1, "RPBE": 2.1}, "spread_in_decades": 2.8}, {"celsius": 300, "log10_per_second": {"r²SCAN+rVV10": 2.8, "HSE06-D3(BJ)": 2.0, "rev-vdW-DF2": 4.2, "RPBE": 2.6}, "spread_in_decades": 2.2}, {"celsius": 400, "log10_per_second": {"r²SCAN+rVV10": 3.1, "HSE06-D3(BJ)": 2.4, "rev-vdW-DF2": 4.4, "RPBE": 2.9}, "spread_in_decades": 2.0}]}, {"of": "From the path's start over the saddle. The molecule can desorb instead, so this doesn't rank gases by how readily they react.", "rates": [{"celsius": 100, "log10_per_second": {"r²SCAN+rVV10": 8.1, "HSE06-D3(BJ)": null, "rev-vdW-DF2": 10.0, "RPBE": null}}]}, {"of": "Backwards from the path's end over the saddle. The molecule can desorb instead, so this doesn't rank gases by how readily they react.", "rates": [{"celsius": 100, "log10_per_second": {"r²SCAN+rVV10": 10.2, "HSE06-D3(BJ)": 8.6, "rev-vdW-DF2": 10.8, "RPBE": null}, "spread_in_decades": 2.2}, {"celsius": 200, "log10_per_second": {"r²SCAN+rVV10": 10.5, "HSE06-D3(BJ)": 9.3, "rev-vdW-DF2": 11.0, "RPBE": null}, "spread_in_decades": 1.7}, {"celsius": 300, "log10_per_second": {"r²SCAN+rVV10": 10.7, "HSE06-D3(BJ)": null, "rev-vdW-DF2": 11.1, "RPBE": null}}, {"celsius": 400, "log10_per_second": {"r²SCAN+rVV10": 10.9, "HSE06-D3(BJ)": null, "rev-vdW-DF2": 11.2, "RPBE": null}}]}]}, "notes": ["A separate search over sites and conformers found no product of this equation alone that lies more than 0.05 eV below this path's.", "CCSD(T) on a cluster gave no energy for the arriving gas, the path's start, the saddle, the path's end and the leaving gas. A closed shell or a doublet on the cluster can't stand for the slab's spin.", "ωB97M-V on a cluster gave no energy for the arriving gas, the path's start, the saddle, the path's end and the leaving gas. A closed shell or a doublet on the cluster can't stand for the slab's spin.", "HSE06-D3(BJ)'s exact exchange is on VASP's coarser grid (PRECFOCK = Fast). "], "states": {"about": "All of these are r²SCAN+rVV10's, unless a key names another method. An atom's number is its place in the cell, and a bonded neighbour is any atom within about 1.3 times the sum of the covalent radii, which at a saddle can be a mere contact. Energies count from the surface before the step, with any arriving gas far away. An imaginary wavenumber is from DFT's curvature along a direction that the optimiser's model gave, so its size is roughly a lower limit. Stiff vibrations are the harmonic ones above 1300 cm⁻¹, of the atoms around the reacting bonds alone. An atom's moment is that within its Voronoi cell. A slab's gap and edges are those of the whole thin slab at its k-points, surface states and underside included, so they aren't the material's own. Where a molecule has no bound empty level, its LUMO is a state of its box. The dipole is the whole cell's, and is positive where its positive end is on top. Bader's charges are from VASP's smooth valence density, in basins that critic2 found, and in tests lay up to 0.23 e from those of our DFT code (about 6% of Si's, and 10% of H's). ", "in_order": [{"state": "the surface before the step", "is": "a minimum", "lengths_Å": {"Si159–H161": 1.48}, "stiff_vibrations_per_cm": [2234, 2237, 3271], "bonded_neighbours_Å": {"Si159": "H160 1.48, H161 1.48, N134 1.69, Cl162 2.09", "H161": "Si159 1.48"}, "bader_charges_e": {"Si159": 2.81, "H161": -0.66}, "gap_eV": {"r²SCAN+rVV10": 3.97, "HSE06-D3(BJ)": 4.44}, "band_edges_from_the_vacuum_eV": {"r²SCAN+rVV10": {"highest_filled": -4.7, "lowest_empty": -0.74}, "HSE06-D3(BJ)": {"highest_filled": -5.32, "lowest_empty": -0.88}}, "dipole_e_Å": 0.37}, {"state": "the arriving gas", "is": "an atom of N", "bonded_neighbours_Å": {"N163": "none"}, "bader_charges_e": {"N163": 0.0}, "moments_muB": {"molecule": 3.0, "N163": 3.0}}, {"state": "the path's start", "is": "a minimum", "energy_eV": -0.11, "lengths_Å": {"N163–H161": 3.29, "Si159–H161": 1.48}, "stiff_vibrations_per_cm": [2237, 2241, 3286], "bonded_neighbours_Å": {"Si159": "H161 1.48, H160 1.48, N134 1.69, Cl162 2.09", "H161": "Si159 1.48", "N163": "none"}, "bader_charges_e": {"Si159": 2.81, "H161": -0.66, "N163": -0.03}, "moments_muB": {"cell": 3.0, "N163": 2.9}, "gap_eV": {"r²SCAN+rVV10": 1.4, "HSE06-D3(BJ)": 2.4}, "dipole_e_Å": 0.34}, {"state": "the saddle", "is": "a saddle", "energy_eV": 0.31, "lengths_Å": {"N163–H161": 1.31, "Si159–H161": 1.74}, "angles_deg": {"Si159–H161–N163": 172}, "imaginary_wavenumber_per_cm": 1269, "stiff_vibrations_per_cm": [2193, 3212], "bonded_neighbours_Å": {"Si159": "H160 1.48, H161 1.74, N134 1.68, Cl162 2.08", "H161": "N163 1.31, Si159 1.74", "N163": "H161 1.31"}, "bader_charges_e": {"Si159": 2.38, "H161": -0.06, "N163": -0.26}, "moments_muB": {"cell": 3.0, "N163": 2.27, "H161": 0.22, "Si159": 0.21}, "gap_eV": {"r²SCAN+rVV10": 1.55, "HSE06-D3(BJ)": 2.59}, "dipole_e_Å": 0.26}, {"state": "the path's end", "is": "a minimum", "energy_eV": 0.09, "lengths_Å": {"N163–H161": 1.05, "Si159–H161": 2.73}, "stiff_vibrations_per_cm": [2159, 3042, 3237], "bonded_neighbours_Å": {"Si159": "H160 1.49, N134 1.69, Cl162 2.09", "H161": "N163 1.05", "N163": "H161 1.05"}, "bader_charges_e": {"Si159": 2.11, "H161": 0.36, "N163": -0.43}, "moments_muB": {"cell": 3.0, "N163": 1.82, "Si159": 0.5, "H161": 0.23}, "gap_eV": {"r²SCAN+rVV10": 1.41, "HSE06-D3(BJ)": 2.45}, "dipole_e_Å": 0.26}, {"state": "the surface after the step", "is": "a minimum", "stiff_vibrations_per_cm": [2153, 3250], "bonded_neighbours_Å": {"Si159": "H160 1.49, N134 1.69, Cl162 2.09"}, "bader_charges_e": {"Si159": 2.1}, "moments_muB": {"cell": 1.0, "Si159": 0.6}, "gap_eV": {"r²SCAN+rVV10": 2.15, "HSE06-D3(BJ)": 2.8}, "band_edges_from_the_vacuum_eV": {"r²SCAN+rVV10": {"highest_filled": -4.78, "lowest_empty": -2.63}, "HSE06-D3(BJ)": {"highest_filled": -5.3, "lowest_empty": -2.5}}, "dipole_e_Å": 0.31}, {"state": "the leaving gas", "is": "a molecule of NH", "lengths_Å": {"N163–H161": 1.04}, "stiff_vibrations_per_cm": [3244], "bonded_neighbours_Å": {"H161": "N163 1.04", "N163": "H161 1.04"}, "bader_charges_e": {"H161": 0.36, "N163": -0.36}, "moments_muB": {"molecule": 2.0, "N163": 1.85, "H161": 0.15}, "homo_lumo_gap_eV": {"r²SCAN+rVV10": 5.1, "HSE06-D3(BJ)": 6.36}}]}, "structures": {"about": "Positions in Å of the reacting groups and the atoms that hold them, with the vacuum along +z. The slab is periodic in its plane, so two bonded atoms may be printed a cell apart. The minima and saddles are r²SCAN+rVV10's.", "the path's start": "N134 1.99 8.90 14.40; Si159 2.14 9.36 16.02; H160 2.59 8.21 16.83; H161 3.03 10.52 16.20; Cl162 0.34 9.97 16.88; N163 6.23 11.20 16.60", "the saddle": "N134 1.97 8.89 14.40; Si159 2.43 9.27 15.98; H160 2.52 8.02 16.78; H161 3.96 10.08 16.20; Cl162 1.10 10.51 16.99; N163 5.12 10.59 16.51", "the path's end": "N134 1.94 8.90 14.42; Si159 2.62 9.29 15.92; H160 2.66 8.07 16.77; H161 5.01 10.50 16.45; Cl162 1.53 10.71 17.00; N163 5.91 11.03 16.56"}, "run_times": ["search for the lowest product with the learned potential PET-MAD and D3(BJ), 2 runs (163 to 164 atoms): 598 to 781 s each on 16 vCPUs (AMD EPYC).", "first guesses at the step's saddles with the learned potential PET-MAD and D3(BJ) (164 atoms): 1,188 s on 16 vCPUs (AMD EPYC).", "relaxations with a learned potential, and not DFT (162 atoms): 41 s on one shared H100.", "checks of the proposed structures with the learned potential PET-MAD and D3(BJ) (164 atoms): 56 s on 8 vCPUs (AMD EPYC).", "single points of a molecule or a capped cluster in HSE06-D3(BJ), ωB97M-V, r²SCAN+rVV10, in a triple-zeta basis, in PySCF, 2 runs (6 to 7 atoms): 25 to 47 s each on 8 vCPUs (AMD EPYC).", "CCSD(T) of a molecule or a capped cluster in a triple-zeta basis, with MP2 in a quadruple-zeta one, in PySCF, 2 runs (6 to 7 atoms): 21 to 47 s each on 8 vCPUs (AMD EPYC, Intel Xeon)."]}